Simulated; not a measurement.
{"formula": "Na2PuO4", "space_group": "Pbam", "property": "electric field gradients and quadrupole couplings", "method": {"name": "r²SCAN+U (U = 1 eV on Pu)", "program": "dft", "known_error": "In our tests on 74 crystals, none a known magnet or with a U, 83 quadrupole couplings lay typically 10% from the measured ones, but small ones can be far off, and in four salts with nearly degenerate d orbitals Fe's Mössbauer splittings were mostly 1.6 to 3 times too large."}, "notes": ["The gradients are for atoms at rest. Vzz is the tensor's principal value of largest size. A coupling is the size of eQVzz/h, for the isotope's tabulated quadrupole moment Q (Stone, IAEA, INDC(NDS)-0833, 2021). A site's number counts its element's sites in the structure's order.", "Spin–orbit coupling is left out, which can move the gradients at and beside Pu. In our tests it moved some heavy elements' by next to nothing, and Bi's in Bi₂Se₃ by over half.", "The gradients are those of the magnetic state, whose order, uneven filling of the orbitals or slight distortion can give a site a gradient or an asymmetry that the structure's symmetry forbids. Where it makes a site's atoms differ, the largest is given. An NQR line leaves out the hyperfine field of that order, which would split it.", "The remaining notes are on the crystal's structure and ground state.", "r²SCAN+U can choose the wrong magnetic order, or give one to a crystal that really has none."], "caution": "The crystal's structure or ground state is in some doubt; see the notes after the results.", "structure": {"cell": {"a": 5.729, "b": 9.506, "c": 3.465}, "sites": [["Na", "4g", 0.0641, 0.3203, 0], ["Pu", "2b", 0, 0, 0.5], ["O", "4g", 0.2165, 0.0526, 0], ["O", "4h", 0.1357, 0.8208, 0.5]], "relaxed_in": "r²SCAN+U (U = 1 eV on Pu)", "starting_structure": "a guess, made by putting other elements into another crystal's structure, and relaxing or resizing it with learned potentials"}, "values": {"sites": {"Na": {"Vzz_1e21_V_per_m2": -0.65, "asymmetry": 0.48, "Vzz_axis": "at 16° to its shortest bond (to O)", "isotope": "23Na", "quadrupole_coupling_size_MHz": 1.65, "highest_NQR_line_MHz": 0.854}, "Pu": {"Vzz_1e21_V_per_m2": null}, "O1": {"Vzz_1e21_V_per_m2": -4.32, "asymmetry": 0.28, "isotope": "17O", "quadrupole_coupling_size_MHz": 2.67, "highest_NQR_line_MHz": 0.79}, "O2": {"Vzz_1e21_V_per_m2": 4.83, "asymmetry": 0.24, "isotope": "17O", "quadrupole_coupling_size_MHz": 2.99, "highest_NQR_line_MHz": 0.886}}}, "ground_state": {"method": "r²SCAN+U", "program": "dft", "energy_above_hull_meV_per_atom": 0, "magnetic_order": "ferromagnetic", "kind_of_order_is_decided_in_this_method": false}, "notes_on_the_results": {"notes": ["In 10²¹ V/m², Vzz comes out as −97.7 (asymmetry 0.66) at Pu. That isn't given as a value, since the f shell may be partly filled, and this calculation can't be relied on for which of its orbitals are filled.", "The remaining notes are on the crystal's structure and ground state.", "The ground state's moments on plutonium are the spins alone, without the orbital moments that spin–orbit coupling brings. The real moments on plutonium, and their order, may be quite different, or they may vanish.", "The magnetic order is undecided, since the lowest states are too close to rank with confidence.", "The electrons with a U may settle in several states, and this is the lowest that a search found in this cell."]}, "run_times": {"this_property": ["r²SCAN+U single point with electric field gradients (14 atoms, 216 k-points, spin-polarised): 21 s on 16 vCPUs (Intel Xeon)."]}}